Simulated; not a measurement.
{"series": "On bare hexagonal La₂O₃(0001), one La atom takes one hfac after another", "what_changes": "their number", "about": "These values are gathered from the members' own records, and the series may have further members that aren't given here. A pair of members is compared in the methods that have both. The methods disagree on it if two put it in opposite orders, each by more than any stated margin, and it's otherwise too close to tell if one is within that margin. Signs are counted likewise. A percentage is null where the mean size is within the margin. Agreement between methods doesn't show that they're right.", "quantities": [{"quantity": "the energy to take up the last ligand from its acid, in eV", "methods_and_checks": ["A model of a step in thermal atomic layer etching. Materials and reagents are varied systematically, so this pair needn't be a known or workable etch. Each value is the energy of its equation's right side less the left, so a large positive one is a very unfavourable step. What isn't in square brackets is a gas. Each gas is the one written molecule, though some would condense or form dimers, as those of Al and Ga do strongly. Plane-wave PAW DFT, with no zero-point terms. Learned potentials proposed the structures, r²SCAN+rVV10 converged them, and any other method is a single point on those. RPBE has no dispersion term, so can put a state that dispersion binds, as it does a large adsorbed molecule, far too high. This sort missed our check against whether acetylacetone etches oxide powders continuously, a little or not at all, which tests only an order. Over 9 cases, the energy of an atom's whole removal from one flat face in r²SCAN+rVV10 put 7 of 20 like pairs (35%) in the measured order, where the mark was 75% and chance gives 50%. So these energies alone don't tell which oxides an acid etches. No other acid was tested. Split afterwards, 4 of 6 pairs of one valence were right, but only 3 of the other 14. The likely reason is that these energies lack the entropy of the gas that is used up, and so favour a metal that takes more ligands. With two or more ligands on the atom, one search alone can miss a far lower form. "], "members": [{"member": "1", "note": "[surface] + Hhfac → [La with 1 hfac, 1 H]. hfac is hexafluoroacetylacetonate.", "r²SCAN+rVV10": -2.38, "HSE06-D3(BJ)": -2.34, "rev-vdW-DF2": -1.91, "RPBE": -0.55, "ωB97M-V": -2.45}, {"member": "2", "note": "[La with 1 hfac, 1 H] + Hhfac → [La with 2 hfac, 2 H]. hfac is hexafluoroacetylacetonate.", "r²SCAN+rVV10": -2.94, "HSE06-D3(BJ)": -2.88, "rev-vdW-DF2": -2.48, "RPBE": -0.91, "ωB97M-V": -3.04}, {"member": "3", "note": "[La with 2 hfac, 2 H] + Hhfac → [La with 3 hfac, 3 H]. hfac is hexafluoroacetylacetonate. By a learned potential, the surface with 3 hfac on its La atom and 3 H on its O atoms is metastable by about 0.3 eV. Its own record lists a doubt.", "r²SCAN+rVV10": -2.4, "HSE06-D3(BJ)": -2.11, "rev-vdW-DF2": -1.87, "RPBE": 0.13, "ωB97M-V": -2.38}], "agreement": {"margin": 0.03, "all methods but RPBE": {"on_each_member's_sign": {"agree": 3, "disagree": 0}, "on_each_pair's_order": {"agree": 2, "disagree": 0, "too_close_to_tell": 1}}, "all methods": {"on_each_member's_sign": {"agree": 2, "disagree": 1}, "on_each_pair's_order": {"agree": 2, "disagree": 0, "too_close_to_tell": 1}}, "HSE06-D3(BJ) against r²SCAN+rVV10": {"on_each_member's_sign": {"agree": 3, "disagree": 0}, "on_each_pair's_order": {"agree": 2, "disagree": 0, "too_close_to_tell": 1}, "mean_difference": 0.13, "mean_absolute_difference_as_percent_of_the_mean_size": 5.1, "mean_absolute_difference_in_changes_between_members_as_percent_of_their_mean_size": 44.6}, "rev-vdW-DF2 against r²SCAN+rVV10": {"on_each_member's_sign": {"agree": 3, "disagree": 0}, "on_each_pair's_order": {"agree": 2, "disagree": 0, "too_close_to_tell": 1}, "mean_difference": 0.487, "mean_absolute_difference_as_percent_of_the_mean_size": 18.9, "mean_absolute_difference_in_changes_between_members_as_percent_of_their_mean_size": 12.5}, "ωB97M-V against r²SCAN+rVV10": {"on_each_member's_sign": {"agree": 3, "disagree": 0}, "on_each_pair's_order": {"agree": 2, "disagree": 0, "too_close_to_tell": 1}, "mean_difference": -0.05, "mean_absolute_difference_as_percent_of_the_mean_size": 2.5, "mean_absolute_difference_in_changes_between_members_as_percent_of_their_mean_size": 21.4}, "RPBE against r²SCAN+rVV10": {"on_each_member's_sign": {"agree": 2, "disagree": 1}, "on_each_pair's_order": {"agree": 2, "disagree": 0, "too_close_to_tell": 1}, "mean_difference": 2.13, "mean_absolute_difference_as_percent_of_the_mean_size": 82.8, "mean_absolute_difference_in_changes_between_members_as_percent_of_their_mean_size": 125.0}}}]}